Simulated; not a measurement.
{"formula": "Li3CrPu2S6", "space_group": "C2/m", "property": "orbital make-up of the electronic states", "method": {"name": "r²SCAN, with Löwdin's projections of the states", "program": "our DFT code", "known_error": "In our tests on 61 crystals, our DFT code and VASP agreed within 0.05 eV on a centre and 1 point on a share nine times in ten, but another choice of orbitals often changes a share by 10 to 60% of itself, and typically moves a centre by 0.1 eV, or by 0.3 for an early metal's d and 0.7 for a metal's p."}, "notes": ["Our DFT code projects the states on free atoms' orbitals, made orthogonal by Löwdin's method, and our own script averages over energy, so counts and shares are approximate.", "A shell's centre is the mean energy of the middle 80% of its filled states, over all its element's atoms, and its marks are the means around their 10% and 90% points. Its count includes its share of the bonds, so a formally empty shell has one too.", "In reality the 5f states of Pu are much changed by spin–orbit coupling and by correlation, which are left out, so their figures are only a rough guide.", "The shares of the highest filled and the lowest empty state are means over any states that are degenerate with them. Those within 0.3 eV can differ, since a flatter band nearby can outweigh that state.", "The rest of the states lies in shells that aren't named, such as most elements' outer s, or in no orbital, as between the atoms. Most metals' empty p shells aren't projected on, so their neighbours' counts and shares take in part of that weight.", "The d shell of Pu is wide enough to take in part of the neighbours' states, so its weight in the filled states can be too high.", "The remaining notes are on the crystal's structure and ground state.", "A partly filled 5f shell has several states in r²SCAN, and a calculation can end in one that is up to 0.1 eV per atom above the lowest, with another gap and another ranking of the magnetic orders.", "r²SCAN puts the filled 5f levels of plutonium too high and the empty ones too low, so the real gap may be much wider than r²SCAN's.", "r²SCAN can choose the wrong magnetic order, or give one to a crystal that really has none."], "caution": "The crystal's structure or ground state is in some doubt; see the notes after the results.", "values": {"filled_shells": {"Cr 3d": {"electrons_per_atom": 4.6, "centre_eV": -2.74, "lower_mark_eV": -4.9, "upper_mark_eV": -1.5}, "Pu 6d": {"electrons_per_atom": 2.1, "centre_eV": null, "lower_mark_eV": null, "upper_mark_eV": -2.2}, "Pu 5f": {"electrons_per_atom": 5.3, "centre_eV": -0.71, "lower_mark_eV": -2.3, "upper_mark_eV": -0.2}, "S 3p": {"electrons_per_atom": 4.8, "centre_eV": -3.14, "lower_mark_eV": -4.6, "upper_mark_eV": -1.8}}, "shares_within_0.3_eV_of_the_valence_band_top_percent": {"Pu 5f": 90, "S 3p": 7, "Cr 3d": 1, "Pu 6d": 1, "the rest": 1}, "shares_within_0.3_eV_of_the_conduction_band_bottom_percent": {"Pu 5f": 66, "Cr 3d": 14, "S 3p": 11, "Pu 6d": 5, "the rest": 4}, "shares_of_the_highest_filled_state_percent": {"Pu 5f": 59, "S 3p": 38, "Pu 6d": 2, "the rest": 2}, "shares_of_the_lowest_empty_state_percent": {"Pu 5f": 63, "Cr 3d": 17, "Pu 6d": 10, "S 3p": 8, "the rest": 2}}, "structure": {"cell": {"a": 6.721, "b": 11.607, "c": 6.462, "beta": 109.39}, "sites": [["Li", "2a", 0, 0, 0], ["Li", "4g", 0, 0.3568, 0], ["Cr", "2d", 0, 0.5, 0.5], ["Pu", "4h", 0, 0.1697, 0.5], ["S", "4i", 0.2722, 0, 0.7324], ["S", "8j", 0.229, 0.3501, 0.7457]], "relaxed_in": "r²SCAN", "starting_structure": "a calculated one from the Alexandria database"}, "ground_state": {"method": "r²SCAN", "program": "our DFT code", "energy_above_hull_meV_per_atom": 54, "magnetic_order": "antiferromagnetic", "kind_of_order_is_decided_in_this_method": false}, "notes_on_the_results": {"notes": ["Part of Pu 6d lies far down, among the s bands, which pull its lower mark down to −12.9 eV, and can pull its centre too, which comes out at −5.44 eV, so neither is given as a value.", "Energies are from the valence-band top, and states are counted down to −12 eV, or −17 for Cr 3d, Pu 6d and S 3p. A shell may have gaps between its marks, so its centre is a mean and needn't be a level. Weight in a distant band can pull a mark far out, and the centre too.", "The remaining notes are on the crystal's structure and ground state.", "The ground state's moments on plutonium are the spins alone, without the orbital moments that spin–orbit coupling brings. The real moments on plutonium, and their order, may be quite different, or they may vanish.", "The magnetic order is undecided, since the states that were compared may fill their orbitals differently.", "In rougher runs, whose k-points may differ, another magnetic order lies only 0.8 meV per Cr or Pu atom above the one that is given, and has a gap in r²SCAN that is about 0.3 eV wider.", "An earlier run with moments ended about 23 meV per atom below the ground state that is given, in a state of the electrons that the final runs didn't find again. So the crystal's energy is probably too high by about that, and the differences between its magnetic orders are in doubt."]}, "run_times": {"this_property": ["Our DFT code, r²SCAN single point with density of states, 2 runs (24 atoms, 500-point k-mesh for the density of states, spin-polarised): 3.0 min (196 k-points) and 3.4 min (75 k-points) on 16 vCPUs (Intel Xeon)."]}}